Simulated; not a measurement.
{"formula": "Pr2Zn6Ge3", "space_group": "P-62m", "property": "Raman spectrum", "method": {"name": "harmonic modes at Γ, from force constants by perturbation theory in r²SCAN", "program": "Our DFT code, with our own scripts for the modes and their symmetries", "known_error": "In our tests on 8 metals, half of 23 measured Raman lines were met within 2.1%, but three were 13 to 15% off."}, "notes": ["Only a few kinds of bond are examined in naming a mode's motion, so it may also stretch others.", "The lines' areas aren't calculated.", "The k-points can move a metal's low modes far: in our tests a denser mesh raised one by half in one metal, and made a large imaginary one real in another.", "Our tests of these vibrations against measurement had no crystal with a partly filled 4f shell in the core.", "The remaining notes are on the crystal's structure and ground state.", "Pr is calculated as trivalent, with its 4f electrons held in the core, so their moment and levels are left out. Its PAW file is pslibrary's, regenerated with an added f projector that was set by agreement with VASP."], "caution": "Some of these results are doubtful; see the notes after them.", "values": {"lines_allowed_by_symmetry": 13, "strongest_line_cm-1": null, "strongest_line_percent_of_area": null, "strongest_line_efficiency_1e-9_per_cm_per_sr": null, "total_efficiency_1e-9_per_cm_per_sr": null, "lines": [{"frequency_cm-1": 67, "symmetry": "E″", "kinetic_energy_and_motion": "Zn 99%"}, {"frequency_cm-1": 95, "symmetry": "E″", "kinetic_energy_and_motion": "Zn 62%, Ge 38%"}, {"frequency_cm-1": 97, "symmetry": "A1′", "kinetic_energy_and_motion": "Zn 72%, Ge 28%"}, {"frequency_cm-1": 99, "symmetry": "E′", "kinetic_energy_and_motion": "Pr 68%, Zn 31%"}, {"frequency_cm-1": 107, "symmetry": "E′", "kinetic_energy_and_motion": "Pr 48%, Zn 33%, Ge 19%"}, {"frequency_cm-1": 128, "symmetry": "E′", "kinetic_energy_and_motion": "Zn 65%, Pr 20%, Ge 16%"}, {"frequency_cm-1": 153, "symmetry": "E′", "kinetic_energy_and_motion": "Zn 91%; stretches Zn–Ge"}, {"frequency_cm-1": 170, "symmetry": "E′", "kinetic_energy_and_motion": "Zn 49%, Ge 41%; stretches Zn–Ge"}, {"frequency_cm-1": 176, "symmetry": "E′", "kinetic_energy_and_motion": "Ge 44%, Zn 43%"}, {"frequency_cm-1": 204, "symmetry": "A1′", "kinetic_energy_and_motion": "Ge 58%, Zn 42%; stretches Zn–Ge"}, {"frequency_cm-1": 212, "symmetry": "E″", "kinetic_energy_and_motion": "Ge 60%, Zn 40%; stretches Zn–Ge"}, {"frequency_cm-1": 219, "symmetry": "E′", "kinetic_energy_and_motion": "Ge 56%, Zn 44%; stretches Zn–Ge"}, {"frequency_cm-1": 247, "symmetry": "A1′", "kinetic_energy_and_motion": "Zn 86%; stretches Zn–Ge"}], "optical_modes_by_where_symmetry_allows_them": {"Raman": "3A1′ + 3E″", "infrared": "3A2″", "Raman and infrared": "7E′", "neither Raman nor infrared": "A1″ + 3A2′"}}, "structure": {"cell": {"a": 7.621, "c": 4.105}, "sites": [["Pr", "2c", "1/3", "2/3", 0], ["Zn", "3f", 0.1878, 0, 0], ["Zn", "3g", 0.7102, 0, 0.5], ["Ge", "3g", 0.3784, 0, 0.5]], "relaxed_in": "r²SCAN", "starting_structure": "a measured one from the Crystallography Open Database"}, "ground_state": {"method": "r²SCAN", "program": "our DFT code", "energy_above_hull_meV_per_atom": 0, "magnetic_order_without_4f_moments": "none"}, "notes_on_the_results": {"notes": ["In r²SCAN the crystal has no gap, so any laser would be in resonance.", "A separate calculation of its harmonic spectrum, by frozen waves, found no imaginary mode at its own wavevectors."]}, "run_times": {"this_property": ["Our DFT code, r²SCAN DFPT Γ-point phonons with their ground state (11 atoms, 588 k-points): 40 min on 16 vCPUs (Intel Xeon)."]}}